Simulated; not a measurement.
{"step": "Si2Cl6* → SiCl2SiCl3* + Cl*", "face": "NiSi(111)", "about": "Part of a network of reactions for the thermal atomic layer deposition of NiSi on itself. The slab was cut from the crystal at rev-vdW-DF2's lattice (a = 5.156, b = 3.364, c = 5.600 Å), and is 8.2 Å thick, with its lowest 57% of atoms held and Ni and Si outermost. In rev-vdW-DF2 it had the lowest surface energy, by only 1 to 3%, of 39 endings of 9 low-index faces that aren't polar, each in its smallest cell, at chemical potentials midway between those of the film's equilibria with its two neighbouring solids. In rev-vdW-DF2's tests of this slab with Cl, CO and an adatom, a finer k-mesh than the energies' moved an energy of adsorption by up to 0.01 eV (0.8%), a wider cell (where the site was the same) by 0.009 eV (0.7%), and more held layers by 0.03 eV (2.3%), where the percentages are of those energies' mean size.", "method": "Plane-wave PAW DFT in our DFT code. rev-vdW-DF2 made the structures and vibrations, from starts that learned potentials proposed, and r²SCAN+rVV10, optB88-vdW and RPBE are single points on those structures. optB88-vdW is close kin to rev-vdW-DF2, so their agreement shows little, and RPBE has no dispersion, so it binds large fragments too weakly. A star marks what is adsorbed. Each fragment is alone in its cell on a clean face, where a film that grows is crowded and rough. Energies are electronic, with no zero-point energy unless they say so. The slab is Ni42Si48, with its lowest 51 atoms held, in a cell of 1.16 nm² by 27.5 Å, with a dipole correction. Its k-mesh is 2×2 shifted for structures and 3×3 shifted for energies, which are extrapolated from a Gaussian smearing of 0.2 eV. Each energy had a search for lower electronic states. rev-vdW-DF2's also tested for a magnet, and the other methods have spin only where it found one. Wavenumbers are with the slab held still, so by the reduced mass the stretch of a bond to one of its atoms is too low, by up to about half where that atom is much the lighter. Reactants and products are each at their lowest found, and apart, from runs that aren't among those timed here. For a metal complex that any cycle doses, a whole silane, H2, O2, O3 and N2O, that is only among the forms in which it lands from the gas. Free molecules and solids were relaxed in rev-vdW-DF2 too, in cells and meshes of their own, and each method has one cutoff for them and the slab. Atoms count as bonded within 1.22 times the sum of their covalent radii plus 0.1 Å, and hollows of different stacking aren't told apart.", "search": "The learned potential PET-MAD began 18 scans and 40 guesses with the bonds half made, and refined the lowest, which it also tried at 24 other places. Another learned potential climbed from 32 copies of the lowest tops. DFT tried 4 of the lowest paths, and a lower one may exist. Moves between sites and conformers are taken to be faster than the step. One calculator jumped between all these structures, which is the likely cause of any warning on its trajectory's energy.", "known_errors": ["Against 15 barriers of small molecules on Ru, Rh, Ir and NiAl, derived from measurements (three are those of functionals that match molecular beams, one of them RPBE), the mean absolute error was 0.41 eV (46% of the mean size) in rev-vdW-DF2, 0.50 (55%) in r²SCAN+rVV10, 0.35 (39%) in optB88-vdW and 0.16 (18%) in RPBE. On average rev-vdW-DF2 put the 7 from the gas 0.56 eV (77%) too low, the 5 splittings on the surface 0.29 eV (31%) too low and the 3 recombinations 0.28 eV (22%) too high. In rev-vdW-DF2, 29 differences between them of over 0.2 eV (0.87 on average) were 58% off, and 86% had the right sign. So rev-vdW-DF2 missed our pass mark (0.2 eV and 25%, with differences under 50% off and 85% right in sign). RPBE met it. Trends between faces are barely tested. No measured case had a halogen, a precursor or a large ligand, or was on Mo or a silicide.", "A random 162 steps were searched again on PET-MAD alone, about three times as hard and from another seed. In rev-vdW-DF2 its top was over 0.1 eV lower (about 14% of a typical barrier) in 24, and that much higher in 11. Only 10 of the lower ones were converged saddles that lead to the products, and those were at most 0.5 eV lower.", "As a test of the program alone, VASP made r²SCAN+rVV10 single points on the same structures for 1099 steps of smaller fragments without spin. Its barriers differed from our DFT code's by a mean 0.004 eV (0.6% of their mean size), and by at most 0.03."], "outcome": "The top is a saddle that was converged on DFT's forces, with a negative curvature along its mode. DFT relaxations from its two sides gave the structures before and after it. Those could stop at 0.05 eV/Å, so either may be a shelf and no true minimum.", "top_above_the_reactants_eV": {"rev-vdW-DF2": 0.41, "r²SCAN+rVV10": 0.53, "optB88-vdW": 0.45, "RPBE": 0.88, "range": "0.47 eV, 83% of their mean size (0.12 eV without RPBE)"}, "top_above_the_free_molecule_eV": {"rev-vdW-DF2": -0.13, "r²SCAN+rVV10": -0.05, "optB88-vdW": -0.26, "RPBE": 1.27, "range": "1.53 eV, 358% of their mean size (0.21 eV without RPBE)", "signs": "differ, but only by RPBE's"}, "reaction_energy_eV": {"rev-vdW-DF2": -1.6, "r²SCAN+rVV10": -1.75, "optB88-vdW": -1.59, "RPBE": -1.28, "range": "0.47 eV, 30% of their mean size (0.16 eV without RPBE)", "signs": "agree"}, "rates": {"about": "By transition-state theory, at kT/h over the highest in free energy of the top and the two sides, with no tunnelling, diffusion or count of equivalent paths. Where two fragments meet, a constant is per site, and is to be multiplied by both coverages. The adsorbate's atoms vibrate harmonically on a rigid slab, with imaginary modes and those under 50 cm⁻¹ raised to that, which understates the entropy of what is loosely bound.", "°C": [200, 300, 400], "forward": {"rev-vdW-DF2_zero_point_change_to_the_top_eV": -0.03, "rev-vdW-DF2_prefactor_over_the_top_at_300_°C_per_s": "1.5e+12", "log10_rate_constant_per_s": {"rev-vdW-DF2": [8.0, 8.8, 9.3], "r²SCAN+rVV10": [6.8, 7.8, 8.4], "optB88-vdW": [7.7, 8.5, 9.1], "RPBE": [3.1, 4.7, 5.9], "range": [4.9, 4.1, 3.4], "range_without_RPBE": [1.2, 1.0, 0.9]}}, "backward": {"rev-vdW-DF2_zero_point_change_to_the_top_eV": -0.01, "rev-vdW-DF2_prefactor_over_the_top_at_300_°C_per_s": "2.0e+12", "log10_rate_constant_per_s": {"rev-vdW-DF2": [-9.0, -5.3, -2.7], "r²SCAN+rVV10": [-11.8, -7.6, -4.6], "optB88-vdW": [-9.2, -5.5, -2.8], "RPBE": [-10.5, -6.5, -3.7], "range": [2.8, 2.3, 1.9], "range_without_RPBE": [2.8, 2.3, 1.9]}}, "from_the_gas": {"about": "Of an ideal gas that is trapped at every collision, and then either leaves or takes this step, on 15 sites a nm².", "collisions_per_site_and_s_at_10_Pa": [4900.0, 4500.0, 4100.0], "log10_chance_per_collision": {"rev-vdW-DF2": [-3.8, -3.9, -3.9], "r²SCAN+rVV10": [-4.7, -4.6, -4.5], "optB88-vdW": [-2.4, -2.7, -2.9], "RPBE": [-18.7, -16.1, -14.3], "range": [16.3, 13.4, 11.4], "range_without_RPBE": [2.3, 1.9, 1.6]}}}, "in_rev-vdW-DF2": {"apart": {"Si2Cl6*": "no bond to the slab", "Cl*": "Cl to 1 Si", "SiCl2SiCl3*": "Si to 1 Si"}, "along_the_path": {"before": {"eV_against_the_top_on_the_structures_mesh": -0.43, "parting_Cl1–Si2_Å": 2.06, "bonded": "no bond to the slab"}, "top": {"eV_against_the_top_on_the_structures_mesh": 0.0, "parting_Cl1–Si2_Å": 2.18, "bonded": "Cl to 1 Si; Si to 1 Si"}, "after": {"eV_against_the_top_on_the_structures_mesh": -1.22, "parting_Cl1–Si2_Å": 3.53, "bonded": "Cl to 1 Ni and 1 Si; Si to 1 Si"}}, "at_the_top": {"bonds_to_the_slab_Å": {"Cl1–Si(s)": [2.67], "Si2–Si(s)": [2.76]}, "own_bonds_Å": {"Cl1–Si2": 2.18, "Si2–Cl3": 2.1, "Si2–Cl4": 2.15, "Si2–Si5": 2.39, "Si5–Cl6": 2.07, "Si5–Cl7": 2.04, "Si5–Cl8": 2.08}, "bader_charge_e": -0.38, "bader_charges_e": {"Cl1": -0.68, "Si2": 1.84, "Cl3": -0.72, "Cl4": -0.7, "Si5": 2.05, "Cl6": -0.73, "Cl7": -0.7, "Cl8": -0.74}, "work_function_eV": {"clean": 4.92, "with_it": 5.55}, "largest_move_of_a_slab_atom_Å": 0.22, "wavenumbers_cm-1": "53i 20 26 31 32 44 53 75 87 105 131 137 164 176 181 217 237 273 377 397 461 523 526 569", "structure_Å": "Cl1 0.00 0.00 2.28; Si2 1.89 0.92 2.87; Cl3 2.05 3.00 2.64; Cl4 1.16 1.00 4.89; Si5 3.81 -0.32 3.55; Cl6 3.44 -2.29 3.04; Cl7 4.29 -0.28 5.54; Cl8 5.53 0.31 2.57; Si(s) -0.70 -0.17 -0.29; Si(s) 2.53 0.65 0.20"}}, "notes": ["Si2Cl6* is taken as it lands from the gas, with no full bond from its Si to the slab. A form with one may be much lower, and may be the one in which it lands on another face.", "In RPBE the reactant lies above the free molecule at this structure, so that method's rates here mean little."], "run_times": ["a search for a fragment's poses with the learned potential PET-MAD (98 atoms): 642 s on 16 vCPUs (AMD EPYC).", "a search for a step's saddles with the learned potential PET-MAD (98 atoms): 2,140 s on 16 vCPUs (AMD EPYC).", "rev-vdW-DF2 search for a saddle and its ends in our DFT code, with the learned potential PET-MAD choosing the steps, 2 runs (98 atoms): 633 to 1,384 s each on 16 vCPUs (AMD EPYC).", "rev-vdW-DF2 relaxation of a slab in our DFT code (90 atoms): 40 s on 16 vCPUs (AMD EPYC).", "rev-vdW-DF2 single point on a slab in our DFT code, with a search for lower electronic states, 3 runs (90 to 98 atoms): 25 to 466 s each on 16 vCPUs (AMD EPYC).", "r²SCAN+rVV10 single point on a slab in our DFT code, with a search for lower electronic states, 2 runs (90 to 98 atoms): 171 to 201 s each on 16 vCPUs (AMD EPYC).", "optB88-vdW single point on a slab in our DFT code, with a search for lower electronic states, 2 runs (90 to 98 atoms): 38 to 58 s each on 16 vCPUs (AMD EPYC).", "RPBE single point on a slab in our DFT code, with a search for lower electronic states, 2 runs (90 to 98 atoms): 40 to 53 s each on 16 vCPUs (AMD EPYC).", "searches for saddles and their ends with a learned potential, and not DFT (98 atoms): 17 s on one shared H100.", "rev-vdW-DF2 force constants of an adsorbate by finite differences in our DFT code, 2 runs (98 atoms): 463 to 469 s each on 16 vCPUs (AMD EPYC)."]}